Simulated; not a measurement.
{"formula": "AgMg2AlSe4", "space_group": "I-42m", "property": "point defect", "of": {"defect": "Al on Mg's site"}, "method": {"name": "HSE06 supercell at one k-point, with the atoms held where r²SCAN+rVV10 left them after a search in PBEsol, and corrected for its size", "program": "VASP 6.6.1, with our DFT code for the band gap and the permittivities, and pydefect 0.10.1 for the correction", "known_error": "This sort of defect wasn't checked systematically, but donors' levels deeper than 0.1 eV were 0.3 eV from measured ones on average, and anion vacancies' 0.5 eV."}, "notes": ["Charges from +1 to −1 were calculated, in a supercell of 48 atoms whose images lie 11.0 Å apart. There, at one mean-value k-point, away from Γ, VASP relaxed ten defect structures with PBEsol, and then, with r²SCAN+rVV10, the best at each charge that the defect held. A relaxation stops, often at its first step in the second functional, once it is predicted to gain under 4 meV more in the first or 8 meV in the second, and that gain is counted. One that runs out of steps may have up to 50 meV left. The size correction (after Kumagai and Oba) uses a static permittivity of 7.2 to 7.4 by axis.", "Only the nearest neighbours are listed, so longer bonds may be left out.", "The remaining notes are on the crystal's structure and ground state.", "r²SCAN+rVV10 puts Cu's and Ag's filled d levels too high, so such a compound's gap is typically 0.6 to 1.1 eV too narrow, and can close."], "caution": "Some of these results are doubtful; see the notes after them.", "values": {"host_band_gap_eV": 2.91, "stable_charges": [1, 0], "transition_levels": [{"charges": "+1/0", "above_valence_band_eV": 2.86, "below_conduction_band_eV": 0.05, "kind": "shallow donor"}]}, "structure": {"cell": {"a": 5.972, "c": 11.287}, "sites": [["Ag", "2a", 0, 0, 0], ["Mg", "4d", 0, 0.5, 0.25], ["Al", "2b", 0, 0, 0.5], ["Se", "8i", 0.2305, 0.2305, 0.3775]], "relaxed_in": "r²SCAN+rVV10", "starting_structure": "a calculated one from the Alexandria database"}, "ground_state": {"method": "r²SCAN+rVV10", "program": "our DFT code", "energy_above_hull_meV_per_atom": 10, "magnetic_order": "none"}, "notes_on_the_results": {"notes": ["VASP then ran HSE06 on three of the defect's structures and on the perfect cell, with the atoms held. Those are the states that were stable in r²SCAN or might become so, and the hybrid hasn't tested any other charge. The valence-band top is the perfect cell's highest level, moved by r²SCAN's step from its k-point to the true top, and the gap of 2.9 eV is HSE06's by our DFT code.", "As the Fermi level rises through the gap, the defect's charge goes from +1 to 0. (+1/0) is shallow: no deeper state of its electron was found, and a hydrogen-like model with a calculated band mass of 0.2 free-electron masses binds it by roughly 0.05 eV. No negative state was found to be stable in the gap (though the crossing (+1/−1) lies only 0.07 eV inside the conduction band).", "Counting from the valence-band top, the study from r²SCAN+rVV10's energies, in the same gap, has (+1/0) shallow, about 0.05 eV from the conduction-band bottom by a hydrogen-like model; (0/−1) at 2.90 eV.", "At a charge of +1, it has 4 Se at 2.42 Å, where Mg had 4 Se at 2.56 Å.", "A shallow level's depth isn't the hybrid's own, since the model takes its mass and permittivity from the study in r²SCAN. HSE06 often makes so wide a gap too narrow, by a few tenths of an eV or, in the widest, by over 2 eV, so levels may lie further from one edge or both than is given, and one just inside the true gap may be missed."]}, "run_times": {"this_property": ["Our DFT code, r²SCAN single point, 2 runs (8 atoms): 6 s (75 k-points) and 15 s (200 k-points) on 4 vCPUs (Intel Xeon).", "Our DFT code, r²SCAN single point with band energies, 3 runs (8 atoms): from 6 s (75 k-points, bands at 10 k-points) to 13 s (75 k-points, bands at 50 k-points) on 4 vCPUs (Intel Xeon), summing to 28 s.", "Our DFT code, HSE06 single point with band energies (8 atoms, 75 k-points, bands at 1 k-point): 47 s on 16 vCPUs (AMD EPYC).", "Our DFT code, r²SCAN DFPT Γ-point phonons, permittivity and Born charges with their ground state (8 atoms, 75 k-points, further k-points of its own for the field's response): 67 s on 4 vCPUs (Intel Xeon 6975P-C).", "pydefect, finite-size charge corrections, 14 runs: 2 to 4 s each on 4 vCPUs, summing to 37 s.", "Its runs, timed or not, include those on the perfect crystal, and the semilocal search for the defect's structures."]}}